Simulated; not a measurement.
{"material": "amorphous Ta₅₀Ti₂₂Ge₂₀Nb₈ oxide", "nominal_atomic_percent": {"Ge": 6.08, "Nb": 2.43, "O": 69.6, "Ta": 15.2, "Ti": 6.69}, "how_its_cells_were_made": "The learned potential PET-MAD-S 1.6 cooled 6 melts of about 102 atoms (starting temperature 3600 to 4400 K) at 79 to 97 K/ps, with its pressure corrected to DFT's, to 45% of their starting temperature, and then to 300 K in a few ps. VASP, in r²SCAN+rVV10 without spin, then relaxed each glass's atoms and volume at 0 K. Springs kept the hot anions from pairing. So fast a quench leaves more disorder than a real glass has, and the composition may really crystallise or unmix.", "cell": "Number 4 of 6. One cell's values scatter about the glass's.", "atoms_in_the_cell": {"Ge": 6, "Nb": 2, "O": 71, "Ta": 16, "Ti": 7}, "structure": {"method": "A learned potential's quench, last relaxed in r²SCAN+rVV10 by our DFT code.", "cubic_cell_side_angstrom": 11.146, "positions_angstrom": {"Ge": [[2.35, 9.28, 9.31], [9.49, 8.22, 10.85], [3.23, 8.13, 1.19], [2.24, 6.94, 4.17], [0.02, 2.01, 10.56], [5.07, 1.28, 4.7]], "Nb": [[0.04, 4.51, 3.83], [8.1, 2.45, 6.67]], "O": [[6.58, 5.79, 1.0], [5.13, 8.58, 6.34], [11.05, 10.64, 6.24], [2.26, 4.33, 3.35], [5.23, 1.43, 2.76], [3.66, 3.44, 0.72], [8.06, 7.46, 4.58], [4.62, 10.72, 4.17], [7.16, 10.59, 2.77], [7.19, 1.87, 8.24], [7.3, 5.21, 3.21], [6.2, 4.36, 9.19], [1.68, 8.63, 3.95], [7.96, 9.01, 10.27], [5.87, 9.57, 0.7], [9.43, 4.74, 4.26], [6.29, 10.23, 8.04], [8.51, 10.05, 4.7], [6.64, 6.22, 6.89], [10.14, 1.03, 9.57], [8.27, 8.08, 1.28], [6.09, 7.4, 9.77], [11.02, 3.7, 10.04], [1.17, 10.48, 2.06], [10.14, 8.3, 9.17], [3.66, 10.31, 8.75], [1.7, 1.56, 10.3], [2.49, 5.94, 10.41], [4.48, 2.06, 9.52], [10.16, 6.61, 0.07], [2.14, 4.12, 8.16], [10.63, 9.27, 0.51], [9.54, 3.28, 7.48], [1.62, 7.5, 1.56], [4.67, 7.17, 0.91], [0.21, 2.61, 3.8], [2.74, 9.13, 10.97], [8.29, 8.41, 7.25], [11.14, 4.67, 1.89], [3.97, 2.63, 4.59], [4.28, 0.38, 0.65], [6.32, 7.95, 2.79], [10.01, 8.53, 3.12], [0.99, 10.32, 8.97], [4.69, 0.88, 6.47], [10.93, 1.83, 1.11], [0.66, 6.3, 4.07], [7.92, 2.46, 2.75], [2.95, 9.9, 6.1], [9.18, 1.53, 5.38], [5.62, 6.07, 4.69], [3.61, 6.77, 3.07], [5.15, 4.26, 2.52], [2.37, 1.79, 1.99], [9.12, 10.77, 7.7], [2.99, 6.63, 5.71], [0.57, 4.21, 5.82], [9.97, 0.38, 3.06], [6.52, 2.74, 0.27], [8.75, 4.2, 0.67], [4.28, 6.11, 8.01], [8.49, 6.17, 8.97], [3.69, 9.44, 2.37], [2.12, 7.88, 8.35], [1.75, 0.46, 4.25], [7.23, 3.87, 5.89], [6.8, 1.3, 5.08], [0.27, 5.8, 8.19], [10.62, 8.06, 6.37], [9.15, 5.83, 6.44], [0.72, 1.89, 7.58]], "Ta": [[11.04, 0.27, 7.98], [0.61, 1.15, 2.73], [7.19, 3.92, 1.62], [5.46, 6.21, 2.64], [9.91, 6.96, 7.77], [3.52, 3.19, 2.79], [4.82, 6.78, 6.3], [2.42, 5.97, 8.68], [7.79, 5.61, 5.11], [5.17, 10.71, 2.11], [0.37, 3.8, 7.55], [4.55, 10.32, 7.12], [8.08, 8.73, 3.2], [3.39, 1.85, 11.05], [8.3, 0.9, 3.77], [0.39, 8.84, 2.09]], "Ti": [[10.4, 4.87, 0.31], [9.59, 9.54, 6.14], [7.88, 9.62, 8.51], [2.72, 10.16, 4.34], [6.19, 2.66, 9.6], [6.73, 6.05, 8.76], [6.51, 7.93, 0.35]]}}, "density": {"method": "The volume that VASP's r²SCAN+rVV10 gave after the learned potential's quench.", "known_error": "It was 4% from the measured density (root mean square) in 45 oxide glasses and dense films.", "g_per_cm3": 5.98}, "thermal_conductivity": {"method": "Calculated by the harmonic theory of Allen and Feldman, in r²SCAN+rVV10 without spin, by our plane-wave PAW DFT code. That relaxed the cell's atoms again at its volume, to 0.003 eV/Å, and found its force constants by perturbation theory, at 500 eV and Γ. They were interpolated to 4×4×4 wavevectors, with the long-ranged forces of the Born charges. A mode's diffusivity sums its couplings to the others by the heat flux, and we gave that sum's delta function a Gaussian's standard deviation of 1.1 meV, which is four spacings of the lower half of the modes. The modes have Bose–Einstein statistics, and the structure is frozen at every temperature. Anharmonicity, the long free paths of sound waves, any electrons' heat and a film's interfaces are left out.", "known_error": "It usually reads low, and it failed its check on films. For about 55 bulk oxide glasses at room temperature, it gave a median 0.8 of the measured value, and 0.65 to 1.1 for eight in ten. About a quarter of those were measured as diffusivities, which we multiplied by our own heat capacities. For 19 oxide and nitride films the median was 0.8 too, but that range was 0.5 to 1.6, and it predicted the changes between one laboratory's films no better than assuming none. In–Zn and In–Ga–Zn oxides read 0.45 to 0.75, and no oxide of Hf or Zr could be checked. Other temperatures are nearly unchecked, and the cold values can be much lower still, as Si₃N₄'s was at 100 K.", "at_300_k_w_per_m_k": 0.675, "along_x_y_and_z_at_300_k_w_per_m_k": [0.645, 0.69, 0.688], "by_temperature_w_per_m_k": {"100 K": 0.35, "150 K": 0.472, "200 K": 0.56, "250 K": 0.625, "300 K": 0.675, "400 K": 0.741, "500 K": 0.78, "600 K": 0.805}}, "dielectric_response": {"method": "Perturbation theory in r²SCAN+rVV10 by our DFT code, on a shifted 2×2×2 mesh, with the ions' part from the harmonic modes at Γ. One soft mode can dominate that part in a cell.", "known_error": "These weren't themselves checked against measurements. In 356 oxide cells both constants were a median 2% above those of a method in VASP, whose static constant erred by about 25% against measured oxides. That one was 1.6 to 1.8 times too high for five of nine films with much La or Zr, and only 0.4 to 0.6 of the four highest measured constants, those of Nb₂O₅, SrTa₂O₆, LaLuO₃ and a bismuth borate.", "electronic_dielectric_constant": 4.14, "static_dielectric_constant": 16.5, "mean_born_charges_e": {"Ge": 4.11, "Nb": 6.26, "O": -2.34, "Ta": 6.07, "Ti": 4.55}}, "run_times": ["r²SCAN+rVV10 relaxation, perturbation theory with a field and Allen–Feldman sums in our DFT code (102 atoms): 629 s on 16 vCPUs (AMD EPYC)."]}